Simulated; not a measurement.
{"property": "capture of carriers at a defect's level", "host": "wurtzite GaN", "formula": "GaN", "space_group": "P6_3mc", "defect": "Be on a site of Ga next to Zn on a site of Ga", "symbol": "Be_Ga–Zn_Ga", "level": "(-1/-2)", "series": ["Capture at the levels of Be_Ga–Zn_Ga in wurtzite GaN", "Capture at the (-1/-2) level of Be_Ga in wurtzite GaN, alone and with a neighbouring defect", "Capture at the (-1/-2) level of Zn_Ga in wurtzite GaN, alone and with a neighbouring defect"], "method": "Every value is calculated by DFT, and not measured, in our plane-wave PAW DFT code. Each is under its method's name: the screened hybrid HSE06; DD-r²SCAN, which is r²SCAN with a share of 1/ε∞ = 0.184 of unscreened exact exchange; the middle-range hybrid HISS; or plain r²SCAN, whose gap is too narrow. The cell has 156 sites, on r²SCAN's lattice, with one mean-value k-point and smooth cutoffs centred on 480 eV (HSE06 and HISS) and 510 eV (DD-r²SCAN and r²SCAN). Each charge's start came from a search of many sites, shapes and spins in r²SCAN and HSE06, on an earlier build. HSE06 relaxed those starts. To find two states that a downhill path joins, one charge's structure is then given the other charge and relaxed. Each method relaxed both states at those spins, and followed each along the line through the minima, with closed shells kept unpolarised. Lower electronic states were searched for at both minima's structures, and not at the other points. The points take a looser SCF tolerance than the default, which moved a test's energy by under 0.2 meV. Where the carrier leaves its orbital on the defect, the difference of the two curves is extended as a straight line. Levels have Kumagai and Oba's correction (Phys. Rev. B 89, 195205), and count from that method's own band edges. The ions beyond the cell are added, as a second vibration that a point charge displaces, to the relaxation energies, Huang–Rhys factors, light, barriers and cross-sections. Cross-sections follow Alkauskas, Yan and Van de Walle (Phys. Rev. B 90, 075202), on each method's anharmonic curves. All take HSE06's electron–phonon coupling with the bands within 26 meV of the edge, uncorrected for the cell's charge, and a point charge's Sommerfeld factor at HSE06's harmonic mean mass. That analysis is by our own code. There is no spin–orbit coupling, dispersion term, vibrational entropy or narrowing of the gap by vibrations.", "lab_check": {"result": "This kind missed most of the marks that were set before it was compared with measurements. Only its levels passed. The figures are HSE06's, mostly for Si, Ge and GaN, and no gate oxide or silicon nitride was checked.", "levels": "Passed in HSE06 and DD-r²SCAN, and missed in the other two. 55 of 57 were found, and missed by 0.13 eV on average (10% of the gap), and by up to 0.67. DD-r²SCAN's missed by 0.13, HISS's by 0.18 and r²SCAN's by 0.28. Differences within a host missed by 0.14 eV, which is 90% of their mean size, though those over 0.2 eV had the right sign in 93% of pairs. The only three in oxides (Ga₂O₃ and ZnO) were all about 0.4 eV too shallow (34 to 71% of their depth). HSE06's gaps of GaN and AlN are 8% too narrow, and the other hybrids' 5 to 16% too wide. Oxides' gaps may be further off.", "relaxation_energies": "Missed. 20 were too large by 0.17 eV on average (53% of the measured mean), as an offset and not a factor, and the other hybrids' were larger still. In GaN about 0.07 eV of that comes from how the measured ones are defined. Changes within a host were good to 28%, and those over 0.1 eV had the right sign in 96% of pairs. Ten phonon energies were 37% too low, largely as they leave out the ions beyond the cell.", "light": "Missed. All 16 energies were too low, by 0.45 eV on average (17%; DD-r²SCAN's missed by 12% and HISS's by 11%) and by up to 1.3 in ZnO, though changes over 0.2 eV within a host all had the right sign. Ten widths in GaN were within 11% on average, but their order was unreliable.", "cross_sections": "Missed badly. 30 of 44 got a value. The 16 that release under three times their relaxation energy were off by a median factor of 10, and by up to 10⁵. The other 14 were off by a median factor of about 6,000, and by up to 10¹⁰ or more, nearly all too low, as were all 7 at attractive centres.", "barriers": "Missed. The cross-sections' own had a value for only 11, which missed by 0.02 eV on average, or as much as their size. Of the 16 classical barriers on the curves, 8 were under 0.1 eV, and the rest were 0.12 to 2.3 eV. So a high barrier or a small cross-section here doesn't show that the real capture is slow."}, "known_error": "A random sample, of 69 levels of 25 defects, was repeated in HSE06 in a cell about twice as large, at one k-point. In gaps over 2 eV the levels moved by 0.3% of the gap on average, the relaxation energies by 1.5% of their mean and the barriers by 5% of theirs. In narrower gaps those were 1.3%, 7% and 27%, the last mostly in a few cases. Cross-sections typically moved under twofold, but at worst by over 10⁵ (in Ge). By the later, fuller set of those repeats, about one in nine distances between the minima, and one in seven Huang–Rhys factors, moved by 10% or more. Searching 26 crossings in all coordinates changed their barriers by about 20% of their mean, and lowered 5 by over 0.1 eV. In a small cell, VASP's HSE06 repeated 172 sums of the two relaxation energies to 0.3% of their mean in the wider gaps, and to 0.5% in the narrower. In one more it ended in another electronic state, and was 55% higher. A barrier that rests on an extended curve is rough. Searching 61 defects again, with three times the random moves, found a lower state at 7 of their 183 stable charges (4%).", "definitions": "Q is the mass-weighted distance along the straight line from the higher charge's minimum (x = 0) to the lower's (x = 1). A charge's relaxation energy is its energy at the other's structure above its own minimum. Its phonon energy is from the cell's curvature along Q about that minimum, and its Huang–Rhys factor counts the phonons in its relaxation. A barrier on the curves is the least classical energy at which the two states meet, with the carrier at its band's edge. Tunnelling or a crossing off the line can make a real activation energy far lower, and a repulsive centre's field adds to it. Marcus's is (released − λ)²/4λ, for the mean relaxation energy λ, where the two are within twofold. A capture is inverted if it releases more than the final charge's relaxation energy. Light's energies are vertical ones, between the level and that band's edge. They're given where they lie in the gap and both charges keep the carrier on the defect, and don't show that it glows. A width is at half height, for a Gaussian. It takes one vibration along the line for all those in the cell, and so is narrower than they would give wherever soft and stiff ones both take part. A cross-section is for direct capture by many phonons alone, into one final structure, and is the coefficient over √(3kT/m), with the density-of-states mass. It leaves out capture through excited or hydrogen-like states, other vibrations, Auger capture and light, so a real one can be far larger. The carrier is taken to be in its band, though many oxides trap holes by themselves. A host's atom between the sites, with an empty site beside it, has sometimes just swung aside by about 1 Å, with its bonds whole. A small v is a vacancy.", "notes_with_values_in_HSE06_unless_they_name_another_method": ["Some of these results are doubtful; see the notes after them."], "band_gap_eV": {"HSE06": 3.21, "DD-r²SCAN": 3.69, "HISS": 4.06, "r²SCAN": 2.36}, "level_above_valence_band_eV": {"HSE06": 1.05, "DD-r²SCAN": 1.32, "HISS": 1.44, "r²SCAN": 0.68}, "distance_between_the_minima_u½Å": {"HSE06": 1.93, "DD-r²SCAN": 2.12, "HISS": 2.55, "r²SCAN": 0.94}, "longest_move_of_an_atom_Å": {"HSE06": 0.19, "DD-r²SCAN": 0.21, "HISS": 0.26, "r²SCAN": 0.07}, "part_of_each_relaxation_energy_from_ions_beyond_the_cell_eV": 0.14, "states": [{"charge": -1, "net_spin_μB": 1, "structure_in_HSE06": "One Be lies on a 4-fold site of Ga, with 4 N at 1.80 to 1.83 Å. One Zn lies on a 4-fold site of Ga, with 4 N at 1.97 to 2.30 Å. Those two atoms are 3.31 Å apart.", "relaxation_is_a_rough_one_from_an_extended_curve_in": "r²SCAN", "relaxation_energy_eV": {"HSE06": 0.46, "DD-r²SCAN": 0.52, "HISS": 0.75, "r²SCAN": 0.24}, "phonon_energy_meV": {"HSE06": 29, "DD-r²SCAN": 28, "HISS": 28, "r²SCAN": 30}, "Huang_Rhys_factor": {"HSE06": 13.0, "DD-r²SCAN": 15.0, "HISS": 23.0, "r²SCAN": 4.9}}, {"charge": -2, "net_spin_μB": 0, "structure_in_HSE06": "One Be lies on a 4-fold site of Ga, with 4 N at 1.75 to 1.86 Å. One Zn lies on a 4-fold site of Ga, with 4 N at 2.01 to 2.06 Å. Those two atoms are 3.10 Å apart.", "relaxation_energy_eV": {"HSE06": 0.76, "DD-r²SCAN": 0.85, "HISS": 1.06, "r²SCAN": 0.33}, "phonon_energy_meV": {"HSE06": 41, "DD-r²SCAN": 41, "HISS": 40, "r²SCAN": 42}, "Huang_Rhys_factor": {"HSE06": 17.0, "DD-r²SCAN": 19.0, "HISS": 24.0, "r²SCAN": 5.9}}], "electron_capture": {"reaction": "Be_Ga–Zn_Ga(-1) + e⁻ → Be_Ga–Zn_Ga(-2)", "centre": "repulsive", "energy_released_eV": {"HSE06": 2.16, "DD-r²SCAN": 2.37, "HISS": 2.62, "r²SCAN": 1.69}, "Marcus's_barrier_eV": {"HSE06": 0.99, "DD-r²SCAN": 1.04, "HISS": 0.82, "r²SCAN": 1.72}, "emitted_light_eV": {"HSE06": 1.4, "DD-r²SCAN": 1.52, "HISS": 1.56, "r²SCAN": 1.36}, "its_width_at_0_K_eV": {"HSE06": 0.46, "DD-r²SCAN": 0.47, "HISS": 0.49, "r²SCAN": 0.36}, "absorbed_light_that_frees_the_carrier_eV": {"HSE06": 2.62, "DD-r²SCAN": 2.89, "HISS": 3.37}, "direct_multiphonon_cross_section_at_300_K_cm²": {"HSE06": 7e-23, "DD-r²SCAN": 1.6e-23, "HISS": 1.5e-23, "r²SCAN": 1.6e-24}, "its_range_among_the_hybrids_in_decades": 0.7, "in_HSE06": {"coupling_eV_per_u½Å": 0.0076, "coupling_taken_at": "Be_Ga–Zn_Ga(-2)", "Sommerfeld_factor_at_300_K": 0.034, "coefficient_at_300_K_cm³_per_s": 1.8e-15, "cross_section_cm²": {"150 K": 1.3e-24, "450 K": 1.3e-21}, "its_activation_energy_near_300_K_eV": 0.18}}, "hole_capture": {"reaction": "Be_Ga–Zn_Ga(-2) + h⁺ → Be_Ga–Zn_Ga(-1)", "centre": "attractive", "energy_released_eV": {"HSE06": 1.05, "DD-r²SCAN": 1.32, "HISS": 1.44, "r²SCAN": 0.68}, "barrier_rests_on_an_extended_curve_in": "HSE06, DD-r²SCAN, HISS and r²SCAN", "barrier_on_the_curves_eV": {"HSE06": "0.2 to 0.4, by where the extension begins", "DD-r²SCAN": "0.4 to 0.6, by where the extension begins", "HISS": "0.2 to 0.3, by where the extension begins"}, "Marcus's_barrier_eV": {"HSE06": 0.08, "DD-r²SCAN": 0.15, "HISS": 0.08, "r²SCAN": 0.14}, "emitted_light_eV": {"HSE06": 0.59, "DD-r²SCAN": 0.8, "HISS": 0.69}, "its_width_at_0_K_eV": {"HSE06": 0.31, "DD-r²SCAN": 0.32, "HISS": 0.36}, "absorbed_light_that_frees_the_carrier_eV": {"HSE06": 1.81, "DD-r²SCAN": 2.17, "HISS": 2.49, "r²SCAN": 1.01}, "doubts_on_the_cross_section": "An attractive centre often captures much faster through its hydrogen-like states. A value over 3.2e-14 cm² passes what s-wave scattering allows at 300 K, so it only shows that the capture is very fast.", "direct_multiphonon_cross_section_at_300_K_cm²": {"r²SCAN": 3.5e-14}, "in_HSE06": {"coupling_eV_per_u½Å": 0.093, "coupling_taken_at": "Be_Ga–Zn_Ga(-1)", "Sommerfeld_factor_at_300_K": 23.0}}, "agreement_between_methods": {"the_level_lies": {"in the gap's lower half": "HSE06, DD-r²SCAN, HISS and r²SCAN"}, "the_electron's_capture_is": {"inverted": "HSE06, DD-r²SCAN, HISS and r²SCAN"}, "the_hole's_capture_is": {"inverted": "HSE06, DD-r²SCAN, HISS and r²SCAN"}, "range_of_λ_among_the_hybrids_as_percent_of_its_mean": 40}, "atoms_in_HSE06": {"orbital_that_takes_the_carrier": "By Löwdin's projections at x = 0.5 and one k-point, which can make like atoms differ, it has 51% on N3 (mostly p) and 7% on N4 (mostly p), and 4% on the half of the atoms that is furthest from the defect.", "bonds_and_near_distances_that_change_most_Å_from_-1_to_-2": ["N3–Zn1 2.304 → 2.013", "N7–Zn1 1.985 → 2.059", "N6–Zn1 1.975 → 2.040", "N5–Zn1 1.969 → 2.032", "N3–Be1 1.810 → 1.754", "N3–Ga1 1.952 → 1.897"], "columns": "atom | place at x = 0, in Å from the defect's middle | move to x = 1, in Å | moments at x = 0 and 1, in μB | Bader charges likewise", "nearest_atoms": ["Be1 | -0.84 -1.43 -0.01 | -0.04 0.08 -0.05 | 0.01 0.00 | 1.72 1.72", "Zn1 | 0.84 1.43 0.01 | -0.15 -0.10 -0.05 | 0.06 0.00 | 1.11 1.11", "N1 | 0.64 -2.24 -0.64 | 0.00 0.01 -0.01 | 0.00 0.00 | -1.81 -1.79", "N2 | -0.86 -1.38 1.80 | -0.01 0.01 0.00 | 0.00 0.00 | -1.80 -1.79", "N3 | -1.00 0.24 -0.69 | 0.08 0.06 0.03 | 0.61 0.00 | -1.41 -1.80", "N4 | -2.35 -2.23 -0.65 | -0.01 -0.02 0.00 | 0.06 0.00 | -1.77 -1.79", "N5 | 2.37 0.42 -0.71 | 0.02 0.01 0.01 | 0.03 0.00 | -1.66 -1.68", "N6 | 0.72 1.38 1.98 | 0.01 0.01 0.01 | 0.03 0.00 | -1.66 -1.68", "N7 | 0.71 3.28 -0.71 | 0.02 0.01 0.01 | 0.03 0.00 | -1.66 -1.68", "Ga1 | -2.45 1.37 -0.03 | 0.05 -0.05 -0.03 | 0.02 0.00 | 1.68 1.67"]}, "curves_in_HSE06": {"columns": "x | Q in u½Å | the cell's energy in eV above its own minimum, of Be_Ga–Zn_Ga(-1) | of Be_Ga–Zn_Ga(-2). Brackets mark a point that the curve leaves out, as one charge's electrons are changing their state there or before it, and a dash one that wasn't obtained.", "points": ["-2.63 | -5.08 | 2.591 | 5.907", "-1.92 | -3.71 | 1.395 | 4.111", "-1.26 | -2.44 | 0.602 | 2.652", "-0.63 | -1.21 | 0.149 | 1.492", "0.00 | 0.00 | 0.000 | 0.618", "0.25 | 0.48 | 0.022 | 0.363", "0.50 | 0.97 | 0.086 | 0.169", "0.75 | 1.45 | 0.186 | 0.044", "1.00 | 1.93 | 0.315 | 0.000", "1.45 | 2.80 | (0.635) | 0.170", "1.83 | 3.53 | – | 0.642", "2.17 | 4.20 | – | 1.450", "2.50 | 4.82 | – | 2.662"]}, "host_crystal": {"primitive_cell_Å": ["3.1839 0.0000 0.0000", "-1.5920 2.7574 0.0000", "0.0000 0.0000 5.1846"], "supercell_matrix": [[3, -1, 1], [-2, -3, 2], [1, -2, -2]], "nearest_image_Å": 12.6, "means_over_directions_in_r²SCAN": {"optical_permittivity": 5.43, "static_permittivity": 9.95, "mean_longitudinal_optical_phonon_meV": 91}, "masses_of_one_band_and_valley_in_HSE06": {"electron": {"density_of_states": 0.2, "harmonic_mean": 0.2}, "hole": {"density_of_states": 1.4, "harmonic_mean": 0.51}}}, "notes_on_the_results": {"notes_with_values_in_HSE06_unless_they_name_another_method": ["In the search for starts this pair at -2 lay above its separated parts at every Fermi level, so there it isn't bound, and would last only while they can't move."]}, "run_times": ["HSE06 relaxation and search for lower electronic states in our DFT code, 3 runs (156 atoms): 20 to 38 s each on one H100.", "HSE06 in our DFT code: both charges' relaxations, the points of both curves, and the searches for lower electronic states (156 atoms): 160 s on one H100.", "HSE06 relaxation of the perfect supercell, and band edges in the primitive cell, in our DFT code (156 atoms): 19 s on one H200.", "HSE06 electron–phonon couplings with the band edges in our DFT code (156 atoms): 126 s on one H100.", "DD-r²SCAN in our DFT code: both charges' relaxations, the points of both curves, and the searches for lower electronic states (156 atoms): 196 s on one H100.", "DD-r²SCAN relaxation of the perfect supercell, and band edges in the primitive cell, in our DFT code (156 atoms): 17 s on one H200.", "HISS in our DFT code: both charges' relaxations, the points of both curves, and the searches for lower electronic states (156 atoms): 219 s on one H100.", "HISS relaxation of the perfect supercell, and band edges in the primitive cell, in our DFT code (156 atoms): 28 s on one H200.", "r²SCAN in our DFT code: both charges' relaxations, the points of both curves, and the searches for lower electronic states (156 atoms): 757 s on 32 vCPUs (AMD EPYC 9755).", "r²SCAN relaxation of the perfect supercell, and band edges in the primitive cell, in our DFT code (156 atoms): 12 s on one H200."]}